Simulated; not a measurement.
{"formula": "NaMg(SO4)F", "space_group": "C2/c", "property": "lattice thermal conductivity", "of": {"temperature_K": 600}, "method": {"name": "the phonons' Boltzmann equation with three-phonon, four-phonon and isotope scattering, and wave-like tunnelling between branches, on forces from r²SCAN", "program": "The DFT code, phono3py 4.13 and FourPhonon 1.3, with our own scripts for the force constants", "known_error": "In our tests near 300 K, some in PBEsol, crystals that were too anharmonic for this method or had imaginary modes came out at 0.3 to 4 times the measured value."}, "notes": ["The crystal is taken as perfectly ordered, and any mixing of its elements on one kind of site, as in a solid solution, would usually lower the conductivity, and greatly if their masses differ widely.", "An element's sites are numbered in the order in which the structure lists them.", "Wavevectors q are in the reciprocal axes of the conventional cell. After ≡ comes the shortest equivalent one.", "The remaining notes are on the crystal's structure and ground state.", "The gap in r²SCAN is typically 20 to 30% too narrow, by our tests."], "caution": "Some of these results are doubtful; see the notes after them.", "values": {"conductivity_W_per_m_K": null}, "structure": {"cell": {"a": 6.633, "b": 8.569, "c": 7.043, "beta": 114.13}, "sites": [["Na", "4e", 0, 0.3305, 0.25], ["Mg", "4a", 0, 0, 0], ["S", "4e", 0, 0.677, 0.25], ["O", "8f", 0.0994, 0.2238, 0.638], ["O", "8f", 0.1697, 0.4252, 0.9015], ["F", "4e", 0, 0.0791, 0.25]], "relaxed_in": "r²SCAN", "starting_structure": "a calculated one from the Materials Project"}, "ground_state": {"method": "r²SCAN", "program": "dft", "energy_above_hull_meV_per_atom": 0, "magnetic_order": "none"}, "notes_on_the_results": {"notes": ["The conductivity isn't settled, since at 600 K the calculated widths of its phonons are on average 16.0% of their frequencies, counting none as over 100%, and we trust this perturbation theory only up to 8%. Without four-phonon scattering, whose calculated rates are unsure once they are so high, the mean width would be 8.9%. The fitted force constants give no imaginary phonon.", "The solution itself came to 1.27 W/(m K), as a mean over directions. That and the figures below may be far off, and count as no values. In our tests, crystals that were too anharmonic mostly came out at 0.4 to 0.9 times their measured conductivities, but CuI at 4 times. The force constants were fitted to the forces in 86 randomly displaced supercells, with Born charges found by perturbation theory with r²SCAN.", "By direction, the solution came to 1.08 W/(m K) along a, 1.19 along b and 1.55 along c, and its principal values are 1.05, 1.19 and 1.57. The lowest lies 10° from the normal to b and c.", "The heat capacity is 3.19 MJ/(m³ K). In displacements as large as classical thermal motion's, the cubic forces are 20% of the harmonic ones. The strongest bonds set that figure, which says little of a loosely held atom. Over all the modes, most of which carry little heat, the phonons' widths are on average 16.0% of their frequencies, and would be 8.9% without four-phonon scattering. Four-phonon collisions make 34% of the scattering of those that carry the heat.", "Half of the heat is carried by phonons below 188 cm⁻¹, and nine tenths below 586, in a spectrum that reaches 1211 and whose widest gap runs from 663 to 999. Half is carried by free paths of over 0.79 nm, in modes that hold 3.8% of the heat capacity. Half is carried by phonons that are faster than 2.8 km/s, and half by those that live longer than 0.30 ps. These medians follow whichever modes still carry the heat, so more scattering can raise them.", "By frequency, in steps of 100 cm⁻¹ from zero, the shares of the heat are 34, 18, 12, 8, 13, 8 and 4%, with 4% above 700. By branch, counted from the lowest at each wavevector, the first 6 carry 15, 11, 5, 4, 6 and 2%, and the other 42 together 58%.", "These are the 8 modes with the largest shares of the heat on this mesh of 490 wavevectors, each with its number of equivalent wavevectors, its frequency, speed and lifetime, and their joint share: branch 2 at q = (0, 0, 1/7), ×2, 29 cm⁻¹, 4.0 km/s, 6.7 ps, 3.1%; branch 1 at q = (0, 1/5, 0), ×2, 23 cm⁻¹, 2.9 km/s, 9.3 ps, 2.6%; branch 1 at q = (0, 0, 1/7), ×2, 23 cm⁻¹, 3.1 km/s, 7.8 ps, 2.1%; branch 1 at q = (1/7, 0, 0), ×2, 25 cm⁻¹, 3.2 km/s, 6.9 ps, 2.1%; branch 2 at q = (1/7, 0, 0), ×2, 28 cm⁻¹, 3.5 km/s, 4.8 ps, 1.8%; branch 1 at q = (0, 1/5, 1/7), ×4, 39 cm⁻¹, 3.5 km/s, 2.5 ps, 1.7%; branch 1 at q = (1/7, 0, −1/7), ×2, 26 cm⁻¹, 3.1 km/s, 5.1 ps, 1.5%; branch 2 at q = (0, 1/5, 0), ×2, 29 cm⁻¹, 3.5 km/s, 3.4 ps, 1.4%. The modes nearest Γ also stand for the longer waves that the mesh misses, so their shares, and those of the lowest frequencies, depend on the mesh. The four-phonon rates are sampled at random, so the lifetime and share of a mode that is scattered mostly that way can be far off.", "It would be 37% higher without four-phonon scattering, the same with one isotope of each element, and 1% lower by relaxation times, which treat every collision as resisting the flow. Tunnelling between modes gives 56% of it, or 0.71 W/(m K), which is left out of the shares of the heat above. Our own correction for the longest sound waves, which phono3py's mesh samples poorly, gives 4% of the conductivity. In grains of 100 nm, whose walls scatter every phonon, it is 1.25 W/(m K), or 98% as much. That includes 0.71 W/(m K) of tunnelling, which was calculated again with the walls' scattering added to the modes' widths. Of the heat in those grains, tunnelling aside, half is carried below 200 cm⁻¹ and nine tenths below 588, and the lowest three branches carry 27%. With tunnelling, the conductivity within such a grain is 1.06 W/(m K) along a, 1.17 along b and 1.53 along c. Tunnelling isn't calculated again for the mean values without four-phonon scattering and with one isotope of each element, but is held at 0.71 W/(m K).", "By the fitted force constants, the lowest optical mode at Γ is 60 cm⁻¹, moving the atoms mostly along c, with 75% of its kinetic energy on Na and 17% on O (12% on O2); and the lowest mode of the waves that double the cell, at the zone-boundary point q = (1, 0, 0) ≡ (0, 1, 0), is 52 cm⁻¹, moving the atoms mostly along c, with 91% of its kinetic energy on Na. A mode can be low because its atoms are heavy, so these shares needn't show which atom is held most loosely.", "At 600 K its phonons are strongly damped. Heat then also shifts their frequencies, which is left out, and can change the value by a third or more.", "A separate calculation of its harmonic spectrum, by frozen waves, found no imaginary mode at its own wavevectors."]}, "run_times": {"this_property": ["Drawing of randomly displaced supercells: 2 s on 4 vCPUs (AMD EPYC).", "r²SCAN single point, 70 runs: from 5 s (80 atoms, 4 k-points) to 26 s (80 atoms, 12 k-points) on 16 vCPUs (AMD EPYC), summing to 11 min.", "r²SCAN single point, 20 runs: from 14 s (64 atoms, 4 k-points) to 20 s (48 atoms, 2×2×2 k-mesh) on 4 vCPUs (AMD EPYC), summing to 5.8 min.", "r²SCAN DFPT permittivity and Born charges with their ground state (16 atoms, 48 k-points, further k-points of its own for the field's response): 10 s on 16 vCPUs (AMD EPYC).", "phono3py and FourPhonon, phonon Boltzmann transport with three-phonon scattering and randomly sampled four-phonon processes, after a fit of force constants to given forces (16 atoms, 490 three-phonon q-points): 6.9 min on 16 vCPUs (AMD EPYC).", "Together these used 5.1 vCPU-hours."]}}